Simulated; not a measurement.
{"step": "Ti(CH3)2Cp2* → Ti(CH3)Cp2* + CH3*", "covered_by": "Cl*, 16 in the cell, or 8.8 a nm²", "abbreviations": {"Cp": "cyclopentadienyl, C5H5"}, "face": "C54-TiSi₂(111)", "about": "Part of a network of reactions for the thermal atomic layer deposition of TiSi2 on itself. The slab was cut from the crystal at rev-vdW-DF2's lattice (a = 4.805, b = 8.267, c = 8.541 Å), and is 6.9 Å thick, with its lowest 42% of atoms held and Si outermost. In rev-vdW-DF2 it had the lowest surface energy of 26 endings of 9 low-index faces that aren't polar, each in its smallest cell, at chemical potentials midway between those of the film's equilibria with its two neighbouring solids. In rev-vdW-DF2's tests of this slab with Cl, CO and an adatom, a finer k-mesh than the energies' moved an energy of adsorption by up to 0.01 eV (1.1%), a wider cell (where the site was the same) by 0.006 eV (0.5%), and more held layers by 0.04 eV (3.5%), where the percentages are of those energies' mean size. The film is taken to be this form of the crystal, though it may grow in another, or be amorphous.", "method": "Plane-wave PAW DFT in our DFT code. rev-vdW-DF2 made the structures and vibrations, from starts that learned potentials proposed, and r²SCAN+rVV10, optB88-vdW and RPBE are single points on those structures. optB88-vdW is close kin to rev-vdW-DF2, so their agreement shows little. RPBE has no dispersion, so it binds large fragments too weakly, to the slab and to each other. A star marks what is adsorbed. Energies are electronic, with no zero-point energy unless they say so. PET-MAD ran with D3 dispersion. The slab is Ti32Si64, with its lowest 40 atoms held, in a cell of 1.82 nm² by 27.5 Å, with a dipole correction. Its k-mesh is 2×2 shifted for structures and 2×2 shifted for energies, which are extrapolated from a Gaussian smearing of 0.2 eV. Each energy had a search for lower electronic states. rev-vdW-DF2's also tested for a magnet, and the other methods have spin only where it found one. In a bond or a structure the slab's atoms are marked (s) and the layer's (l), and z is from the slab's highest atom under the layer alone. Atoms count as bonded within 1.22 times the sum of their covalent radii plus 0.1 Å, and hollows of different stacking aren't told apart. Wavenumbers are with the slab held still, so by the reduced mass the stretch of a bond to one of its atoms is too low, by up to about half where that atom is much the lighter. The layer is held still too, so the stretch of a heavy atom's bond to one of its light atoms can be several times too low. The layer's copies are spectators, and whatever the equation names is added to them. Every structure has that same count, which stay whole on the slab but are arranged anew, and its energy is taken against the layer alone, as its own search arranged it, which needn't be the lowest way. What is added can squeeze the spectators into the rest of a small cell, which can cost more than on a wide face at this coverage. Only a metal atom that is added, bare or in a complex, may bond to spectators, and not if one of its ligands is their like. Any other bond to one counts as another species, and so as another step. Whether such a layer would form, or last at a process's temperature, isn't tested here. Each reactant and product is at its lowest found, in a cell of its own with the whole layer. But Ti(CH3)2Cp2* was sought by landing the free molecule, so a lower form may lie behind a barrier. A path may pass through such a form, and the values still count from the given one.", "the_layer_alone_in_rev-vdW-DF2": {"copies_by_their_bonds": {"Cl to 1 Si": 6, "Cl to 1 Si and 1 Ti": 6, "Cl to 2 Ti": 2, "Cl to 1 Si and 2 Ti": 2}, "it_rebuilds_the_face": "It moves atoms of the slab by up to about 1.2 Å."}, "search": "The learned potential PET-MAD began 18 scans and 40 guesses with the bonds half made, tried tops in 64 further arrangements of the spectators, and refined the lowest. Another search began from a low pose of Ti(CH3)2Cp2* that DFT had relaxed, and DFT also tried pulling that apart. DFT tried only the lowest few paths, and a lower one may exist. Moves between sites, of the spectators too, are taken to be faster than the step.", "known_errors": ["Against 15 barriers of small molecules on Ru, Rh, Ir and NiAl, derived from measurements (three are those of functionals that match molecular beams, one of them RPBE), the mean absolute error was 0.41 eV (46% of the mean size) in rev-vdW-DF2, 0.50 (55%) in r²SCAN+rVV10, 0.35 (39%) in optB88-vdW and 0.16 (18%) in RPBE. On average rev-vdW-DF2 put the 7 from the gas 0.56 eV (77%) too low, the 5 splittings on the surface 0.29 eV (31%) too low and the 3 recombinations 0.28 eV (22%) too high. In rev-vdW-DF2, 29 differences between them of over 0.2 eV (0.87 on average) were 58% off, and 86% had the right sign. So rev-vdW-DF2 missed our pass mark (0.2 eV and 25%, with differences under 50% off and 85% right in sign). RPBE met it. Trends between faces are barely tested. No measured case had a halogen, a precursor or a large ligand, or was on Mo or a silicide.", "In all 26 whole reactions that were checked against tabulated enthalpies (of metal halides, carbonyls and RuO₄), all four methods put the way from the gaseous precursor to the film too far uphill, by a mean 1.6 to 1.9 eV a molecule (47% to 57% of the mean size). Their spread doesn't show this error, and how it's shared among the steps is unknown.", "That check is of clean faces. Among spectators only two values were checked, water's binding among O on Ru and CO's barrier to burning among O on Rh (with 0.44 of a layer, against the measured 0.5), and the mean absolute error was 0.18 eV (20% of the mean size) in rev-vdW-DF2, 0.33 (37%) in r²SCAN+rVV10, 0.18 (21%) in optB88-vdW and 0.27 (30%) in RPBE. These are too few for a pass.", "A lower arrangement may exist. A fragment that is no step's reactant has seldom had such a start.", "Of 161 random states and tops on covered faces, a search twice as long from another seed found one lower by over 0.1 eV for 29 (18%), by 1.12 eV at most, and only a higher one for 25. It found one for 1 of the 2 that had none.", "In 14 random cases with no spin in the narrower cells, VASP's r²SCAN+rVV10 gave the saddles' heights over their two ends within 0.008 eV of this program's on average (1.0% of their mean size), and 0.04 eV at worst."], "outcome": "On the lowest proposed path DFT found no saddle, and its products relaxed straight back to the reactants. The path may rise further, so the barrier is a lower bound for it. The top is no stationary point: DFT relaxed it with its reacting coordinates held where PET-MAD's path was highest, and with springs on any other bond within the adsorbate that was about to part.", "top_above_the_reactants_eV": {"covered": {"r²SCAN+rVV10": 0.83, "optB88-vdW": 0.83, "RPBE": 0.93}, "clean": {"rev-vdW-DF2": 0.13, "r²SCAN+rVV10": 0.08, "optB88-vdW": 0.19, "RPBE": 0.13}}, "top_above_the_free_molecule_eV": {"covered": {"r²SCAN+rVV10": -0.02, "optB88-vdW": -0.15, "RPBE": 1.65, "signs": "differ, but only by RPBE's"}, "clean": {"rev-vdW-DF2": -0.54, "r²SCAN+rVV10": -0.63, "optB88-vdW": -0.62, "RPBE": 0.5}}, "rates": {"about": "By transition-state theory, at kT/h over the highest in free energy of the top and the two sides, with no tunnelling, diffusion or count of equivalent paths. Where two fragments meet, a constant is per site, and is to be multiplied by both coverages. The adsorbate's atoms vibrate harmonically on a rigid slab, with imaginary modes and those under 50 cm⁻¹ raised to that, which understates the entropy of what is loosely bound. They leave out the layer's own vibrations and the entropy of its arrangements. The products apart have no energy here, so no rise to them is counted.", "°C": [200, 300, 400], "forward": {"rev-vdW-DF2_zero_point_change_to_the_top_eV": -0.03, "rev-vdW-DF2_prefactor_over_the_top_at_300_°C_per_s": "7.1e+12", "log10_rate_constant_per_s": {"rev-vdW-DF2": [6.7, 7.8, 8.6], "r²SCAN+rVV10": [4.3, 5.8, 6.9], "optB88-vdW": [4.3, 5.8, 6.9], "RPBE": [3.2, 4.9, 6.1], "range": [3.5, 2.9, 2.5], "range_without_RPBE": [2.4, 2.0, 1.7]}}, "from_the_gas": {"about": "Of an ideal gas that is trapped at every collision, and then either leaves or takes this step, on 15 sites a nm². It assumes a free way to where the path begins, which may be a ready hole in the layer, so the real chance may be orders of magnitude lower.", "collisions_per_site_and_s_at_10_Pa": [5600.0, 5100.0, 4700.0], "log10_chance_per_collision_if_the_way_in_is_free": {"rev-vdW-DF2": [-4.7, -4.8, -4.8], "r²SCAN+rVV10": [-6.3, -6.1, -6.0], "optB88-vdW": [-4.9, -5.0, -5.0], "RPBE": [-24.1, -20.8, -18.5], "range": [19.4, 16.0, 13.7], "range_without_RPBE": [1.6, 1.3, 1.2]}}}, "in_rev-vdW-DF2": {"apart": {"Ti(CH3)2Cp2*": "C to 1 Si"}, "along_the_path": {"before": {"eV_against_the_top_on_the_structures_mesh": -0.06, "parting_Ti1–C2_Å": 2.55, "bonded": "C to 1 Si"}, "top": {"eV_against_the_top_on_the_structures_mesh": 0.0, "parting_Ti1–C2_Å": 2.91, "bonded": "C to 1 Si"}}, "at_the_top": {"bonds_to_the_slab_Å": {"C2–Si(s)": [1.92]}, "own_bonds_Å": {"Ti1–C6": 2.17, "Ti1–C10": 2.37, "Ti1–C12": 2.38, "C10–C12": 1.42, "Ti1–C14": 2.39, "C12–C14": 1.42, "Ti1–C16": 2.37, "C14–C16": 1.41, "Ti1–C18": 2.35, "C10–C18": 1.42, "C16–C18": 1.43, "Ti1–C20": 2.35, "Ti1–C22": 2.37, "C20–C22": 1.43, "Ti1–C24": 2.39, "C22–C24": 1.41, "Ti1–C26": 2.38, "C24–C26": 1.42, "Ti1–C28": 2.38, "C20–C28": 1.42, "C26–C28": 1.42}, "bader_charge_e": -0.02, "bader_charges_e": {"Ti1": 1.66, "C2": -0.71, "C6": -0.38, "C10": -0.1, "C12": -0.13, "C14": -0.14, "C16": -0.13, "C18": -0.15, "C20": -0.15, "C22": -0.13, "C24": -0.14, "C26": -0.13, "C28": -0.1}, "work_function_eV": {"the_layer_alone": 5.46, "with_it": 4.17}, "moment_of_the_cell_μB": 0.25, "wavenumbers_cm-1": "25 36 47 51 73 74 85 107 131 159 186 202 217 236 255 258 271 295 321 350 425 470 498 515 583 590 595 600 697 772 790 807 814 816 819 823 829 830 832 838 840 899 911 913 917 1005 1008 1015 1018 1050 1058 1061 1065 1111 1131 1132 1134 1251 1253 1358 1362 1365 1368 1372 1386 1400 1403 1426 1428 1436 1437 2851 2919 2992 2997 3013 3071 3126 3133 3136 3140 3145 3148 3152 3159 3161 3166", "to_the_nearest_spectators_Å": ["H13–Cl(l) 2.56", "H4–Cl(l) 2.67", "H25–Cl(l) 2.87"], "structure_Å": "Ti1 0.00 0.00 4.49; C2 -0.13 1.32 1.90; H3 -1.15 1.51 2.26; H4 0.60 1.99 2.36; H5 0.16 0.25 2.03; C6 -1.21 1.71 5.05; H7 -2.17 1.70 4.51; H8 -1.43 1.74 6.13; H9 -0.66 2.63 4.79; C10 -2.03 -1.01 5.19; H11 -2.69 -0.48 5.86; C12 -2.06 -0.96 3.78; H13 -2.76 -0.38 3.18; C14 -1.02 -1.79 3.28; H15 -0.80 -1.97 2.23; C16 -0.33 -2.34 4.38; H17 0.50 -3.03 4.32; C18 -0.95 -1.86 5.57; H19 -0.67 -2.12 6.59; C20 1.54 -0.22 6.24; H21 1.28 -0.74 7.16; C22 2.15 -0.79 5.09; H23 2.42 -1.84 4.96; C24 2.35 0.23 4.14; H25 2.78 0.11 3.15; C26 1.88 1.45 4.71; H27 1.88 2.42 4.22; C28 1.40 1.17 6.01; H29 0.97 1.90 6.70; Si(s) -0.17 1.59 -0.01; Cl(l) -4.19 1.44 2.08; Cl(l) 2.95 1.86 1.09; Cl(l) 1.94 -1.91 1.30"}}, "notes": ["Ti(CH3)2Cp2* is bound differently on the clean face (no bond to the slab), so the two faces' values are of unlike states.", "In RPBE the reactant lies above the free molecule at this structure, so barriers and rates from that state mean little there."], "doubts": ["The barrier to getting through the layer from the gas has no estimate here, and may be what limits this step."], "notes_on_the_results": {"doubts": ["Ti(CH3)2Cp2*, with the layer, moves an atom of the slab by about 1.77 Å, so it doesn't simply lie on the face as that was cut.", "The top, with the layer, moves an atom of the slab by about 1.33 Å, so it doesn't simply lie on the face as that was cut."]}, "run_times": ["a search for a fragment's layers with the learned potential PET-MAD (128 atoms): 3,250 s on 16 vCPUs (AMD EPYC).", "anneals by molecular dynamics, and relaxations with a learned potential, and not DFT (112 atoms): 88 s on one shared H100.", "relaxations with a learned potential, and not DFT (112 atoms): 1 s on one shared H100.", "rev-vdW-DF2 relaxation of a slab in our DFT code, 5 runs (112 atoms): 82 to 225 s each on 16 vCPUs (AMD EPYC, Intel Xeon).", "rev-vdW-DF2 single point on a slab in our DFT code, with a search for lower electronic states, 4 runs (112 to 141 atoms): 35 to 310 s each on 16 vCPUs (AMD EPYC, Intel Xeon).", "a search for a fragment's poses with the learned potential PET-MAD (125 atoms): 930 s on 16 vCPUs (AMD EPYC).", "a search for a step's saddles with the learned potential PET-MAD, 3 runs (125 to 141 atoms): 2,451 to 4,642 s each on 16 vCPUs (AMD EPYC).", "a search for a fragment's poses among spectators with the learned potential PET-MAD (141 atoms): 1,213 s on 16 vCPUs (Intel Xeon).", "rev-vdW-DF2 search for a saddle and its ends in our DFT code, with the learned potential PET-MAD choosing the steps, 3 runs (141 atoms): 2,666 to 3,968 s each on 16 vCPUs (AMD EPYC, Intel Xeon).", "r²SCAN+rVV10 single point on a slab in our DFT code, with a search for lower electronic states, 2 runs (112 to 141 atoms): 102 to 673 s each on 16 vCPUs (AMD EPYC, Intel Xeon).", "optB88-vdW single point on a slab in our DFT code, with a search for lower electronic states, 2 runs (112 to 141 atoms): 84 to 213 s each on 16 vCPUs (AMD EPYC, Intel Xeon).", "RPBE single point on a slab in our DFT code, with a search for lower electronic states, 2 runs (112 to 141 atoms): 30 to 119 s each on 16 vCPUs (AMD EPYC).", "rev-vdW-DF2 force constants of an adsorbate by finite differences in our DFT code, 5 runs (141 atoms): 1,529 to 2,841 s each on 16 vCPUs (AMD EPYC, Intel Xeon)."]}